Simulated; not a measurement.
{"formula": "MgNi4O8", "space_group": "R-3m", "property": "magnetic ground state among collinear orders", "method": {"name": "r²SCAN+U (U = 2.4 eV on Ni)", "program": "dft", "known_error": "On oxides and halides with a U in our tests, it told rightly whether a magnet has a net moment or is an antiferromagnet in 158 of 184, missed measured ordered moments by 0.3 μB on average, and gave an order to 10 of 11 that really have none."}, "notes": ["The moments are spins alone, and a site's is that within a sphere whose radius is about 0.4 of its atom's shortest bond.", "A label such as Ni1 counts that element's sites, in the structure's order.", "In our tests on oxides of divalent Mn or Ni, the gap in r²SCAN with a U was mostly too narrow, by up to 1.8 eV."], "caution": "Some of these results are doubtful; see the notes after them.", "structure": {"cell": {"a": 5.65, "c": 14.647}, "sites": [["Mg", "3a", 0, 0, 0], ["Ni", "3b", 0, 0, 0.5], ["Ni", "9d", 0.5, 0, 0.5], ["O", "6c", 0, 0, 0.2312], ["O", "18h", 0.154, 0.846, 0.098]], "relaxed_in": "r²SCAN+U (U = 2.4 eV on Ni)", "starting_structure": "a calculated one from the Materials Project"}, "values": {"magnetic_order": "antiferromagnetic", "kind_of_order_is_decided_in_this_method": true, "net_moment_μB_per_formula_unit": 0.0, "site_moments_μB": {"Ni1": [1.7, -1.7], "Ni2": [0.03, -0.03, 0.0], "O2": [0.05, -0.05]}, "list_of_orders": [{"order": "the ground state's order (spins opposed in 2/3 of the Ni1–Ni1 pairs at 5.65 Å and 2/3 at 5.87 Å)", "energy_meV_per_magnetic_atom": -4.7}, {"order": "spins opposed in 2/3 of the Ni1–Ni1 pairs at 5.65 Å and 1/3 at 5.87 Å", "energy_meV_per_magnetic_atom": -4.4}, {"order": "spins opposed in none of the Ni1–Ni1 pairs at 5.65 Å and all at 5.87 Å", "energy_meV_per_magnetic_atom": -0.6}, {"order": "parallel spins", "energy_meV_per_magnetic_atom": 0}]}, "ground_state": {"method": "r²SCAN+U", "program": "dft", "energy_above_hull_meV_per_atom": 55}, "notes_on_the_results": {"notes": ["By their coarse meshes of k-points, the list's energies can be several meV off.", "Spins are opposed in 2/3 of the Ni1–Ni1 pairs at 5.65 Å and in 2/3 at 5.87 Å. The spins form alternating (012) layers, 4.1 Å apart.", "This is the lowest state found from five collinear starts. The list's distances and energies, per magnetic atom, are from rougher runs with fewer k-points, on the structure relaxed from parallel spins. With the full k-points, and relaxed only where that promised a gain, this state lies 4.6 meV per magnetic atom below parallel spins. The list leaves out the state without moments, which lies at +2067. The atoms that count as magnetic here are 1/4 of the Ni."]}}